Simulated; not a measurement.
{"formula": "CaGa2O4", "space_group": "P2_1/c", "property": "effective masses", "method": {"name": "r²SCAN without spin–orbit coupling or phonons, as the bare bands' conductivity masses, averaged over each edge's carriers at 300 K", "program": "The DFT code and BoltzTraP2 26.3.1", "known_error": "We have no test on bands as narrow as its holes', whose masses depend strongly on the functional, and whose real carriers often hop as small polarons, while in our tests the electrons' masses of 12 semiconductors were 8% off HSE06's."}, "notes": ["A carrier's mass is the harmonic mean over directions.", "The distance to the next band is the least at one k-point, among the states within 0.1 eV of the edge.", "A density-of-states mass gives the effective density of states at 300 K, and can lie under the conductivity mass where a band isn't parabolic.", "Values are capped at 50 mₑ. A heavier mass is only rough, and the interpolation's noise can make it far too light.", "The remaining notes are on the crystal's structure and ground state.", "The gap in r²SCAN is typically 20 to 30% too narrow, by our tests."], "values": {"electron_mass_mₑ": 0.39, "electron_masses_by_direction_mₑ": {"along c": 0.37, "along b": 0.38, "normal to the bc plane": 0.42}, "electron_density_of_states_mass_mₑ": 0.38, "effective_density_of_conduction_states_at_300_K_per_cm3": 5.9e+18, "conduction_bottom_at": "Γ", "distance_to_the_next_conduction_band_eV": 1.68, "hole_mass_mₑ": 31, "hole_masses_by_direction_mₑ": {"at 23° from [101]": 19, "along b": 40, "at 7° from [10−1]": "over 50"}, "hole_density_of_states_mass_mₑ": 17, "effective_density_of_valence_states_at_300_K_per_cm3": 1.7e+21, "valence_top_at": "Γ", "distance_to_the_next_valence_band_eV": 0.0}, "structure": {"cell": {"a": 7.967, "b": 8.807, "c": 10.588, "beta": 94.86}, "sites": [["Ca", "4e", -0.0009, 0.2127, 0.1297], ["Ca", "4e", 0.4615, 0.236, 0.1468], ["Ga", "4e", 0.1749, 0.554, 0.1392], ["Ga", "4e", 0.2356, 0.059, 0.3698], ["Ga", "4e", 0.2898, 0.6096, 0.6177], ["Ga", "4e", 0.3011, 0.0951, 0.8907], ["O", "4e", 0.029, 0.5285, 0.825], ["O", "4e", 0.1362, 0.7426, 0.0702], ["O", "4e", 0.2085, 0.0703, 0.044], ["O", "4e", 0.2317, 0.2454, 0.2856], ["O", "4e", 0.2753, 0.0848, 0.5411], ["O", "4e", 0.2752, 0.587, 0.303], ["O", "4e", 0.3723, 0.5633, 0.7819], ["O", "4e", 0.4871, 0.6639, 0.5525]], "relaxed_in": "r²SCAN", "starting_structure": "a measured one from the Crystallography Open Database"}, "ground_state": {"method": "r²SCAN", "program": "dft", "energy_above_hull_meV_per_atom": 1, "magnetic_order": "none"}, "notes_on_the_results": {"notes": ["Holes, whose edge lies at Γ: 18.7 mₑ at 23° from [101], 40.1 along b and 58 at 7° from [10−1], with a harmonic mean of 31.4. Their density-of-states mass, with all bands and valleys, is 16.8 mₑ. At the edge's own wavevector, the next band lies 0.02 eV lower. Among the states within 0.1 eV of the edge, that vertical distance falls to zero."]}, "run_times": {"this_property": ["r²SCAN single point with band energies, 6 runs (56 atoms, 18 k-points): from 34 s (bands at 26 k-points) to 2.4 min (bands at 320 k-points) on 16 vCPUs (AMD EPYC), summing to 9.0 min.", "BoltzTraP2, band interpolation and Boltzmann transport (56 atoms, 17 bands, 327 irreducible k-points): 20 s on 4 vCPUs (AMD EPYC).", "Together these used 2.4 vCPU-hours."]}}